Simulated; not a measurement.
{"formula": "SrCa2F6", "space_group": "I4/mmm", "property": "lattice thermal conductivity", "of": {"temperature_K": 600}, "method": {"name": "the phonons' Boltzmann equation with three-phonon, four-phonon and isotope scattering, and wave-like tunnelling between branches, on forces from r²SCAN", "program": "The DFT code, phono3py 4.13 and FourPhonon 1.3, with our own scripts for the force constants", "known_error": "In our test of r²SCAN near 300 K on 7 crystals with such strongly damped phonons, it was typically a factor of 1.4 from the measured value, and mostly too low."}, "notes": ["Sr and Ca are ordered here on sites with like surroundings, over which a real sample may mix them at random. The conductivity is the ordered model's. Scattering by disorder is left out, so the disordered alloy's may be several times lower, above all where it mixes unlike masses.", "The conductivity is a mean over directions, for the perfect lattice as it is at 0 K, whether or not that survives to this temperature.", "The force constants were fitted to the forces in 86 randomly displaced supercells, with Born charges found by perturbation theory with r²SCAN.", "The strongest bonds set the cubic forces' share, which says little of a loosely held atom.", "The carriers' medians are weighted by the heat that each mode carries, and that of the free path needn't be the product of the other two. These medians follow whichever modes still carry the heat, so more scattering can raise them.", "Branches are counted from the lowest at each wavevector.", "The phonons' mesh has 1,014 wavevectors, and a listed mode's share of the heat is that of all its equivalent wavevectors together. The modes nearest Γ also stand for the longer waves that the mesh misses, so their shares, and those of the lowest frequencies, depend on the mesh. The four-phonon rates are sampled at random, so the lifetime and share of a mode that is scattered mostly that way can be far off.", "Tunnelling between branches is in the conductivity, and is left out of the shares of the heat and of the medians.", "An element's sites are numbered in the order in which the structure lists them.", "Wavevectors q are in the reciprocal axes of the conventional cell.", "The remaining notes are on the crystal's structure and ground state.", "The gap of a halide in r²SCAN is typically 25 to 35% too narrow, by our tests."], "caution": "Some of these results are doubtful; see the notes after them.", "values": {"conductivity_W_per_m_K": 2.9, "conductivity_by_axis_W_per_m_K": {"a": 3.2, "b": 3.2, "c": 2.3}, "isotopically_pure_conductivity_W_per_m_K": 2.9, "conductivity_in_100_nm_grains_W_per_m_K": 2.5, "conductivity_by_axis_within_one_100_nm_grain_W_per_m_K": {"a": 2.8, "b": 2.8, "c": 2.0}, "frequency_below_which_heat_is_carried_in_100_nm_grains_cm-1": {"50%": 99, "90%": 257}, "percent_of_heat_by_the_lowest_three_branches_in_100_nm_grains": 59, "lattice_thermal_diffusivity_mm2_per_s": 1.0, "isochoric_heat_capacity_MJ_per_m3_K": 2.8, "heat_carriers": {"median_free_path_nm": 5.5, "median_speed_km_per_s": 3.1, "median_lifetime_ps": 1.9, "percent_of_heat_capacity_that_carries_half_the_heat": 1.6}, "frequency_below_which_heat_is_carried_cm-1": {"50%": 85, "90%": 246}, "percent_of_heat_by_frequency_cm-1": {"0 to 50": 28, "50 to 100": 30, "100 to 150": 15, "150 to 200": 10, "200 to 250": 8, "250 to 300": 7, "over 300": 3}, "percent_of_heat_by_branch": {"1": 16, "2": 30, "3": 20, "4": 4, "5": 5, "6": 2, "7 to 27": 24}, "modes_that_carry_the_most_heat": [{"branch": 2, "at": "q = (1/13, 0, 0)", "equivalent_wavevectors": 4, "frequency_cm-1": 25, "speed_km_per_s": 3.7, "lifetime_ps": 45, "percent_of_heat": 6.4}, {"branch": 2, "at": "q = (1/13, 0, 1/3)", "equivalent_wavevectors": 8, "frequency_cm-1": 34, "speed_km_per_s": 3.6, "lifetime_ps": 14, "percent_of_heat": 3.1}, {"branch": 3, "at": "q = (1/13, 0, 0)", "equivalent_wavevectors": 4, "frequency_cm-1": 39, "speed_km_per_s": 5.9, "lifetime_ps": 7.7, "percent_of_heat": 2.8}, {"branch": 3, "at": "q = (0, 0, 1/3)", "equivalent_wavevectors": 2, "frequency_cm-1": 44, "speed_km_per_s": 6.5, "lifetime_ps": 12, "percent_of_heat": 2.8}, {"branch": 2, "at": "q = (1/13, 1/13, 1/3)", "equivalent_wavevectors": 8, "frequency_cm-1": 42, "speed_km_per_s": 3.7, "lifetime_ps": 12, "percent_of_heat": 2.6}, {"branch": 3, "at": "q = (1/13, 0, 1/3)", "equivalent_wavevectors": 8, "frequency_cm-1": 55, "speed_km_per_s": 5.8, "lifetime_ps": 3.9, "percent_of_heat": 2.4}, {"branch": 3, "at": "q = (1/13, 1/13, 0)", "equivalent_wavevectors": 4, "frequency_cm-1": 59, "speed_km_per_s": 6.1, "lifetime_ps": 7.1, "percent_of_heat": 2.4}, {"branch": 1, "at": "q = (1/13, 0, 1/3)", "equivalent_wavevectors": 8, "frequency_cm-1": 32, "speed_km_per_s": 3.4, "lifetime_ps": 10, "percent_of_heat": 2.1}], "heat_capacity_weighted_anharmonic_linewidth_percent_of_frequency": 7.3, "cubic_forces_at_classical_thermal_displacements_percent_of_harmonic": 27, "four_phonon_percent_of_heat_carrying_phonons_scattering": 17, "tunnelling_percent_of_conductivity": 22}, "structure": {"cell": {"a": 3.923, "c": 16.751}, "sites": [["Sr", "2a", 0, 0, 0], ["Ca", "4e", 0, 0, 0.3302], ["F", "4d", 0, 0.5, 0.25], ["F", "8g", 0, 0.5, 0.0892]], "relaxed_in": "r²SCAN", "starting_structure": "a calculated one from the Alexandria database"}, "ground_state": {"method": "r²SCAN", "program": "dft", "energy_above_hull_meV_per_atom": 14, "magnetic_order": "none"}, "notes_on_the_results": {"notes": ["The conductivity would be 19% higher without four-phonon scattering, and 1% lower in the relaxation-time approximation.", "Our own correction for the longest sound waves, which phono3py's mesh samples poorly, gives 9% of the conductivity.", "The grains' walls are taken to scatter every phonon. The conductivity in grains includes 0.64 W/(m K) of tunnelling, which was calculated again with the walls' scattering added to the modes' widths. The values by axis within one grain include tunnelling.", "Tunnelling isn't calculated again for the mean values without four-phonon scattering and with one isotope of each element, but is held at 0.64 W/(m K).", "By the fitted force constants, the lowest optical mode at Γ is 106 cm⁻¹, moving the atoms mostly perpendicular to c, with 41% of its kinetic energy on F (34% on F1), 38% on Sr and 21% on Ca; and the lowest mode of the waves that double the cell, at the zone-boundary point q = (0, 0, 1), is 54 cm⁻¹, moving the atoms mostly perpendicular to c, with 56% of its kinetic energy on Sr and 35% on F (35% on F2). A mode can be low because its atoms are heavy, so these shares needn't show which atom is held most loosely.", "At 600 K its phonons are strongly damped. Heat then also shifts their frequencies, which is left out, and can change the value by a third or more.", "A separate calculation of its harmonic spectrum, by frozen waves, found no imaginary mode at its own wavevectors."]}, "run_times": {"this_property": ["Drawing of randomly displaced supercells: 1 s on 4 vCPUs (AMD EPYC).", "r²SCAN single point, 88 runs: from 10 s (27 atoms, 12 k-points) to 26 s (45 atoms, 8 k-points) on 4 vCPUs (AMD EPYC), summing to 28 min.", "r²SCAN single point, 2 runs (45 atoms, 20 k-points): 15 s each on 16 vCPUs (AMD EPYC).", "r²SCAN DFPT permittivity and Born charges with their ground state (9 atoms, 64 k-points, further k-points of its own for the field's response): 15 s on 4 vCPUs (AMD EPYC).", "phono3py and FourPhonon, phonon Boltzmann transport with three-phonon scattering and randomly sampled four-phonon processes, after a fit of force constants to given forces (9 atoms, 1,014 three-phonon q-points): 3.5 min on 16 vCPUs (AMD EPYC).", "Together these used 2.9 vCPU-hours."]}}